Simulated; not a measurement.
{"formula": "FePt2", "space_group": "C2/m", "property": "electric field gradients and quadrupole couplings", "method": {"name": "r²SCAN", "program": "dft", "known_error": "These runs use the DFT code's usual PAW data, as the ground state did."}, "notes": ["The gradients are for atoms at rest. Vzz is the tensor's principal value of largest size. A site's number counts its element's sites in the structure's order.", "Spin–orbit coupling is left out, which can move the gradients at and beside Pt. In our tests it moved some heavy elements' by next to nothing, and Bi's in Bi₂Se₃ by over half.", "The gradients are those of the magnetic state, whose order, uneven filling of the orbitals or slight distortion can give a site a gradient or an asymmetry that the structure's symmetry forbids. Where it makes a site's atoms differ, the largest is given.", "The remaining notes are on the crystal's structure and ground state.", "r²SCAN puts the magnetic metals Cr, Fe and Co too low in energy beside many of their compounds, so one that has been made can seem unstable, most of all where that element is among its competing phases.", "r²SCAN can give a metal moments that are too large, or that the real one lacks, and can choose the wrong order."], "caution": "Some of these results are doubtful; see the notes after them.", "values": {"sites": {"Fe": {"Vzz_1e21_V_per_m2": 2.7, "asymmetry": 0.32}, "Pt1": {"Vzz_1e21_V_per_m2": 5.72, "asymmetry": 0.56, "Vzz_axis": "at 32° to its shortest bond (to Fe)"}, "Pt2": {"Vzz_1e21_V_per_m2": 5.78, "asymmetry": 0.7, "Vzz_axis": "at 60° to its shortest bond (to Fe)"}}}, "structure": {"cell": {"a": 9.098, "b": 2.738, "c": 7.78, "beta": 116.09}, "sites": [["Fe", "4i", 0.1664, 0, 0.0961], ["Pt", "4i", 0.1698, 0, 0.5875], ["Pt", "4i", 0.4825, 0, 0.2208]], "relaxed_in": "r²SCAN", "starting_structure": "a calculated one from the Alexandria database"}, "ground_state": {"method": "r²SCAN", "program": "dft", "energy_above_hull_meV_per_atom": 67, "magnetic_order": "ferromagnetic", "kind_of_order_is_decided_in_this_method": false}, "notes_on_the_results": {"notes": ["By Löwdin's projections in the DFT code, Pt1's d orbitals hold 9.03 electrons, and dxy + dx²−y² − (dxz + dyz)/2 − dz² is −0.04, with z along the axis of Vzz; Pt2's d orbitals hold 9.04 electrons, and dxy + dx²−y² − (dxz + dyz)/2 − dz² is −0.03, with z along the axis of Vzz. These counts move charge from anions to cations, so they compare only between sites with like neighbours, and to about 0.03 electron. A positive imbalance makes Vzz more positive, but uneven p orbitals, which aren't counted, often outweigh it.", "The gradient at Pt1 and Pt2 is what is left of large parts that cancel.", "At Fe, a coarser mesh of k-points may change the gradient by up to a quarter, or by 0.04 × 10²¹ V/m² where it is small.", "We haven't compared a gradient at Pt1 and Pt2 with measurement, so the known error doesn't cover it.", "The remaining notes are on the crystal's structure and ground state.", "Another structure of this formula, one from Alexandria in space group I4/mmm, lies 63 meV per atom below the crystal.", "The magnetic order is undecided, since the lowest states are too close to rank with confidence."]}, "run_times": {"this_property": ["r²SCAN single point with electric field gradients (6 atoms, 4,500 k-points, spin-polarised): 77 s on 16 vCPUs (Intel Xeon).", "r²SCAN single point with electric field gradients on a coarser k-mesh as a check (6 atoms, 2,304 k-points, spin-polarised): 84 s on 16 vCPUs (Intel Xeon).", "r²SCAN single point (6 atoms, 1,152 k-points, spin-polarised): 24 s on 16 vCPUs (AMD EPYC).", "Together these used 49 vCPU-minutes."]}}